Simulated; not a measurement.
{"formula": "RbHgUCl6", "space_group": "P-31c", "property": "band gap", "method": {"name": "HSE06, without phonons or spin–orbit coupling", "program": "dft", "known_error": "We have no test on such magnets, and in our tests on four magnetic dioxides of actinides HSE06 missed the measured gap by 0.3 eV on average."}, "notes": ["Whether the gap is direct is judged in the zone of the magnetic cell, which is twice as large as the crystal's primitive cell and folds its bands.", "Spin–orbit coupling, which is left out, splits a partly filled f shell, and may change this gap markedly.", "The remaining notes are on the crystal's structure and ground state.", "A partly filled 5f shell has several states in r²SCAN, and a calculation can end in one that is up to 0.1 eV per atom above the lowest, with another gap and another ranking of the magnetic orders. In our tests against measurement, r²SCAN bound uranium's fluorides and chlorides too strongly, by 0.06 to 0.24 eV per atom, and most at its highest valences.", "The ground state's moments on uranium are the spins alone, without the orbital moments that spin–orbit coupling brings. The real moments on uranium, and their order, may be quite different, or they may vanish.", "r²SCAN puts the filled 5f levels of uranium too high and the empty ones too low, so the real gap may be much wider than r²SCAN's, as it was by 1.5 to 2 eV in our tests of three dioxides.", "r²SCAN+rVV10 can choose the wrong magnetic order, or give one to a crystal that really has none."], "caution": "The crystal's structure or ground state is in some doubt; see the notes after the results.", "structure": {"cell": {"a": 8.196, "c": 10.823}, "sites": [["Rb", "2c", "1/3", "2/3", 0.25], ["Hg", "2b", 0, 0, 0], ["U", "2d", "2/3", "1/3", 0.25], ["Cl", "12i", 0.0783, 0.4122, 0.6173]], "relaxed_in": "r²SCAN+rVV10", "starting_structure": "a calculated one from the Alexandria database"}, "values": {"band_gap_eV": 1.46, "gap_type": "direct", "least_direct_gap_eV": 1.46, "band_gap_with_spin_orbit_eV": null}, "ground_state": {"method": "r²SCAN+rVV10", "program": "dft", "energy_above_hull_meV_per_atom": 121, "band_gap_eV": 0.94, "band_gap_with_spin_orbit_eV": 0.75, "magnetic_order": "antiferromagnetic"}, "notes_on_the_results": {"notes": ["HSE06 with spin–orbit coupling isn't set up here for magnets. The change that the coupling makes in r²SCAN+rVV10 would leave a gap of 1.27 eV, but what it does to this partly filled shell there needn't hold in HSE06.", "The remaining notes are on the crystal's structure and ground state.", "The crystal's relaxation moved far from the starting structure.", "The crystal's strongest bonds, judged by their lengths, formed layers before its relaxation, and now form a three-dimensional network.", "The spins lie 7.2 Å or more apart and hardly couple, so they would be paramagnetic at all but the lowest temperatures.", "The ground state's band edges weren't searched for again with spin–orbit coupling, so its gap with that may be too wide."]}, "run_times": {"this_property": ["HSE06 single point with band energies, 2 runs (36 atoms, 4 k-points, bands at 6 k-points, spin-polarised): 20 to 28 min each on 32 vCPUs (Intel Xeon).", "PBEsol+U single point, 2 runs (36 atoms, 4 k-points, spin-polarised): 64 to 65 s each on 4 vCPUs (Intel Xeon).", "PBEsol+U search for the lowest filling of the orbitals (36 atoms, 4 k-points, spin-polarised, light settings): 3.0 min on 16 vCPUs (Intel Xeon).", "Together these used 26 vCPU-hours."]}}